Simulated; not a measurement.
{"formula": "Mg3Ni3PtO8", "space_group": "R-3m", "property": "relaxed structure and formation energy", "method": {"name": "r²SCAN+U (U = 2.4 eV on Ni)", "program": "dft", "known_error": "On oxides and halides with a U in our tests, it missed measured formation enthalpies by 0.03 eV per atom and volumes by 1% on average. Its competing phases and elements may have used any of our builds. Put on one zero, their energies agreed within 0.13 meV per atom in nine of ten, but about one magnetic run in fifty ended in another state."}, "notes": ["A learned potential took the relaxation's first steps, and DFT finished it. No distortion of lower symmetry was looked for, except any that an order of spins or orbitals brings, so the crystal may be unstable against one.", "The values with spin–orbit coupling rest on a further run, with no atom moved and the spins started along c. All the others leave it out.", "The hull is built from a list of measured and predicted phases of these elements, in the same method. Most of those were relaxed by a learned potential and then loosely by DFT, which in a few left the potential's cell as it was.", "The energies of the metals with a U, and of O₂, F₂ and Cl₂, each have a shift that is fitted to measured formation enthalpies.", "A label such as O1 counts that element's sites, in the structure's order.", "The formation energy is relative to hcp Mg, Ni's fitted energy, fcc Pt and O₂'s fitted energy.", "Our list of phases has no other structure of this formula, so none was compared.", "Its gap is called direct or indirect in the zone of the magnetic cell, which is twice as large as the crystal's primitive cell and folds its bands.", "In our tests on oxides of divalent Mn or Ni, the gap in r²SCAN with a U was mostly too narrow, by up to 1.8 eV.", "r²SCAN+U can choose the wrong magnetic order, or give one to a crystal that really has none."], "values": {"formation_energy_eV_per_atom": -1.86, "energy_above_hull_meV_per_atom": 24, "band_gap_eV": 2.87, "gap_is_direct": false, "least_direct_gap_eV": 3.0, "density_g_per_cm3": 6.32, "volume_Å3_per_atom": 10.02, "magnetic_order": "antiferromagnetic", "kind_of_order_is_decided_in_this_method": true, "net_moment_μB_per_formula_unit": 0.0, "formation_energy_with_spin_orbit_eV_per_atom": -1.864, "band_gap_with_spin_orbit_eV": 2.79, "dimensions_of_bonding": 3, "is_polar": false, "nearest_neighbours_Å": {"Pt–O": 2.02, "Mg–O": 2.1, "Ni–O": 2.11}, "neighbours": {"Mg": "6 O (2 at 2.10 and 4 at 2.11 Å) [MgO₆ octahedron, angles 85 to 95°]", "Ni": "6 O (4 at 2.11 and 2 at 2.12 Å) [NiO₆ octahedron, angles 84 to 96°]", "Pt": "6 O at 2.02 Å [PtO₆ octahedron]", "O1": "3 Mg at 2.10 Å and 3 Ni at 2.12 Å", "O2": "1 Pt at 2.02 Å, 2 Ni at 2.11 Å and 2 Mg at 2.11 Å"}, "shortest_distances_of_other_pairs_Å": {"Mg–Ni": 2.98, "Mg–Pt": 2.98, "Mg–Mg": 2.99, "Ni–Ni": 2.99, "Ni–Pt": 2.99}, "lowest_mixture_of_other_formulas": [{"formula": "MgNi3O4", "space_group": "Pm-3m", "share_of_atoms": 0.533, "formation_energy_eV_per_atom": -1.7, "structure_is_from": "our own calculations"}, {"formula": "Mg2PtO4", "space_group": "C2", "share_of_atoms": 0.467, "formation_energy_eV_per_atom": -2.094, "structure_is_by_analogy": true}], "energy_above_that_mixture_meV_per_atom": 24}, "structure": {"cell": {"a": 5.987, "c": 14.531}, "sites": [["Mg", "9d", 0.5, 0, 0.5], ["Ni", "9e", 0.5, 0, 0], ["Pt", "3a", 0, 0, 0], ["O", "6c", 0, 0, 0.2484], ["O", "18h", 0.1593, 0.8407, 0.0795]], "relaxed_in": "r²SCAN+U (U = 2.4 eV on Ni)", "before_relaxation": {"source": "a calculated one from the Alexandria database", "space_group": "R-3m", "cell": {"a": 6.046, "c": 14.671}, "sites": [["Mg", "9d", 0.5, 0, 0.5], ["Ni", "9e", 0.5, 0, 0], ["Pt", "3a", 0, 0, 0], ["O", "6c", 0, 0, 0.2486], ["O", "18h", 0.1598, 0.8402, 0.0796]]}}, "notes_on_the_results": {"notes": ["Through its 6 O, Mg shares edges with 4 Mg, 4 Ni and 2 Pt, and corners with 6 Ni. Through its 6 O, Ni shares edges with 4 Mg, 4 Ni and 2 Pt, and corners with 6 Mg. Through its 6 O, Pt shares edges with 6 Mg and 6 Ni.", "Occupations of the d shells' natural orbitals, out of 1 for each spin, with U = 2.4 eV on Ni: Ni, majority 1.00 × 5 and minority 1.00 × 3, 0.15, 0.14."]}, "run_times": {"relaxation_and_ground_state": ["The learned potential PET-OMat, first guess at the structure, which DFT may not use (15 atoms): 9 s on 4 vCPUs (Intel Xeon).", "r²SCAN+U single point, 5 runs: from 6 s (15 atoms, 4×4×4 k-mesh, light settings) to 18 s (30 atoms, 32 k-points, spin-polarised, light settings) on 4 vCPUs (AMD EPYC), summing to 64 s.", "r²SCAN+U single point, 7 runs (spin-polarised): from 10 s (15 atoms, 7×7×7 k-mesh) to 16 s (30 atoms, 200 k-points) on 16 vCPUs (AMD EPYC), summing to 96 s.", "r²SCAN+U relaxation (15 atoms, 4×4×4 k-mesh, spin-polarised, 5 steps): 11 s on 16 vCPUs (AMD EPYC).", "r²SCAN+U single point with band energies, 4 runs (30 atoms, spin-polarised): from 10 s (25 k-points, bands at 9 k-points) to 27 s (200 k-points, bands at 20 k-points) on 16 vCPUs (AMD EPYC), summing to 77 s.", "r²SCAN+U+SOC single point with band energies (30 atoms, 25 k-points, bands at 9 k-points): 27 s on 16 vCPUs (AMD EPYC).", "Together these used 61 vCPU-minutes."]}}